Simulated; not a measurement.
{"formula": "LaY2Pt2AgIn3", "space_group": "Amm2", "property": "electric field gradients and quadrupole couplings", "method": {"name": "r²SCAN", "program": "dft", "known_error": "These runs use's own PAW data, which differ from the ground state's."}, "notes": ["The gradients are for atoms at rest. Vzz is the tensor's principal value of largest size. A coupling is the size of eQVzz/h, for the isotope's tabulated quadrupole moment Q (Stone, IAEA, INDC(NDS)-0833, 2021). A site's number counts its element's sites in the structure's order.", "Spin–orbit coupling is left out, which can move the gradients at and beside Pt and In. In our tests it moved some heavy elements' by next to nothing, and Bi's in Bi₂Se₃ by over half.", "We haven't compared a gradient at Pt with measurement, so the known error doesn't cover it."], "caution": "Some of these results are doubtful; see the notes after them.", "structure": {"cell": {"a": 3.906, "b": 13.532, "c": 7.802}, "sites": [["La", "2a", 0, 0, 0], ["Y", "4d", 0, 0.2069, 0.3774], ["Pt", "4e", 0.5, 0.1695, 0.0837], ["Ag", "2a", 0, 0, 0.5826], ["In", "2b", 0.5, 0, 0.3277], ["In", "4e", 0.5, 0.134, 0.7118]], "relaxed_in": "r²SCAN", "starting_structure": "a calculated one from the Open Quantum Materials Database"}, "values": {"sites": {"La": {"Vzz_1e21_V_per_m2": 5.96, "asymmetry": 0.52, "isotope": "139La", "quadrupole_coupling_size_MHz": 29.7, "highest_NQR_line_MHz": 6.18}, "Y": {"Vzz_1e21_V_per_m2": 4.77, "asymmetry": 0.22}, "Pt": {"Vzz_1e21_V_per_m2": 41.7, "asymmetry": 0.08, "Vzz_axis": "along a"}, "Ag": {"Vzz_1e21_V_per_m2": 4.35, "asymmetry": 0.16}, "In1": {"Vzz_1e21_V_per_m2": -7.57, "asymmetry": 0.23, "isotope": "115In", "quadrupole_coupling_size_MHz": 141, "highest_NQR_line_MHz": 23.5}, "In2": {"Vzz_1e21_V_per_m2": -9.54, "asymmetry": 0.21, "isotope": "115In", "quadrupole_coupling_size_MHz": 178, "highest_NQR_line_MHz": 29.6}}}, "ground_state": {"method": "r²SCAN", "program": "dft", "energy_above_hull_meV_per_atom": 17, "magnetic_order": "none"}, "notes_on_the_results": {"notes": ["By Löwdin's projections in the DFT code, Pt's d orbitals hold 9.03 electrons, and dxy + dx²−y² − (dxz + dyz)/2 − dz² is −0.01, with z along the axis of Vzz. These counts move charge from anions to cations, so they compare only between sites with like neighbours, and to about 0.03 electron. A positive imbalance makes Vzz more positive, but uneven p orbitals, which aren't counted, often outweigh it.", "The gradient at Pt is what is left of large parts that cancel.", "At La, Y, Ag, In1 and In2, a coarser mesh of k-points may change the gradient by up to a quarter, or by 0.04 × 10²¹ V/m² where it is small."]}, "run_times": {"this_property": ["r²SCAN single point with electric field gradients (9 atoms, 1,872 k-points): 3.1 min on 4 vCPUs (Intel Xeon).", "r²SCAN single point with electric field gradients on a coarser k-mesh as a check (9 atoms, 896 k-points): 3.2 min on 4 vCPUs (Intel Xeon).", "r²SCAN single point (9 atoms, 480 k-points): 64 s on 4 vCPUs (AMD EPYC).", "Together these used 30 vCPU-minutes."]}}